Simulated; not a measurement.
{"formula": "Ni4Rh4Cu", "space_group": "I4/mmm", "property": "relaxed structure and formation energy", "method": {"name": "r²SCAN", "program": "dft", "known_error": "On magnetic metals in our tests, it missed measured formation enthalpies by 0.08 eV per atom and volumes by 2% on average. Its competing phases and elements may have used any of our builds. Put on one zero, their energies agreed within 0.13 meV per atom in nine of ten, but about one magnetic run in fifty ended in another state."}, "notes": ["A learned potential took the relaxation's first steps, and DFT finished it. No distortion of lower symmetry was looked for, except any that an order of spins or orbitals brings, so the crystal may be unstable against one.", "The hull is built from a list of measured and predicted phases of these elements, in the same method. Most of those were relaxed by a learned potential and then loosely by DFT, which in a few left the potential's cell as it was.", "In our tests the cohesive energies of 22 transition metals missed by 0.4 eV per atom on average, and a compound carries its elements' errors in proportion.", "The states at the Fermi level are averaged over about 0.1 eV.", "The formation energy is relative to ferromagnetic fcc Ni, fcc Rh and fcc Cu.", "Our list of phases has no other structure of this formula, so none was compared.", "The calculation leaves out spin–orbit coupling, which is strong on Rh, and can change or remove the moments, and with them the order and any gap.", "r²SCAN can give a metal moments that are too large, or that the real one lacks, and can choose the wrong order."], "structure": {"cell": {"a": 7.82, "c": 3.632}, "sites": [["Ni", "8i", 0.3402, 0, 0], ["Rh", "8h", 0.3319, 0.3319, 0], ["Cu", "2a", 0, 0, 0]], "relaxed_in": "r²SCAN", "before_relaxation": {"source": "a calculated one from the Alexandria database", "space_group": "I4/mmm", "cell": {"a": 7.891, "c": 3.673}, "sites": [["Ni", "8i", 0.3394, 0, 0], ["Rh", "8h", 0.3324, 0.3324, 0], ["Cu", "2a", 0, 0, 0]]}}, "values": {"formation_energy_eV_per_atom": 0.034, "energy_above_hull_meV_per_atom": 35, "cohesive_energy_eV_per_atom": 4.89, "band_gap_eV": 0.0, "states_at_fermi_level_per_eV_per_atom": 1.0, "unenhanced_sommerfeld_coefficient_mJ_per_K2_per_mol_of_atoms": 2.35, "density_g_per_cm3": 10.62, "volume_Å3_per_atom": 12.34, "magnetic_order": "ferromagnetic", "kind_of_order_is_decided_in_this_method": true, "net_moment_μB_per_formula_unit": 7.15, "dimensions_of_bonding": 3, "is_polar": false, "nearest_neighbours_Å": {"Ni–Ni": 2.5, "Rh–Rh": 2.56, "Rh–Cu": 2.6}, "neighbours": {"Ni": "5 Ni (1 at 2.50 and 4 at 2.53 Å), 6 Rh (2 at 2.60 and 4 at 2.61 Å) and 1 Cu at 2.66 Å [cuboctahedron]", "Rh": "4 Rh (2 at 2.56 and 2 at 2.63 Å), 6 Ni (2 at 2.60 and 4 at 2.61 Å) and 2 Cu at 2.60 Å [cuboctahedron]", "Cu": "8 Rh at 2.60 Å and 4 Ni at 2.66 Å [cuboctahedron]"}, "shortest_distances_of_other_pairs_Å": {"Cu–Cu": 3.63}, "lowest_mixture_of_other_formulas": [{"formula": "Ni4Rh", "space_group": "I4/m", "share_of_atoms": 0.556, "formation_energy_eV_per_atom": -0.002, "structure_is_from": "Alexandria"}, {"formula": "Rh", "share_of_atoms": 0.333}, {"formula": "Cu", "share_of_atoms": 0.111}], "energy_above_that_mixture_meV_per_atom": 35}, "run_times": {"relaxation_and_ground_state": ["The learned potential PET-OMat, first guess at the structure, which DFT may not use (9 atoms): 8 s on 4 vCPUs (AMD EPYC).", "r²SCAN single point, 7 runs: from 6 s (9 atoms, 375 k-points, light settings) to 25 s (18 atoms, 192 k-points, spin-polarised, light settings) on 4 vCPUs (AMD EPYC), summing to 95 s.", "r²SCAN single point, 7 runs (spin-polarised): from 11 s (9 atoms, 375 k-points, light settings) to 46 s (36 atoms, 96 k-points, light settings) on 16 vCPUs (AMD EPYC), summing to 2.4 min.", "r²SCAN relaxation, 2 runs (spin-polarised): 8 s (9 atoms, 320 k-points, 4 steps) and 44 s (18 atoms, 160 k-points, 7 steps) on 16 vCPUs (AMD EPYC).", "r²SCAN single point (9 atoms, 375 k-points, spin-polarised, light settings): 3.4 min on 16 vCPUs (AMD EPYC).", "r²SCAN single point with band energies (9 atoms, 1,029 k-points, bands at 229 k-points, spin-polarised): 19 s on 16 vCPUs (AMD EPYC).", "Together these used 2.0 vCPU-hours."]}}